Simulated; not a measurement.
{"formula": "Sr2PtGa", "space_group": "R3m", "property": "plasma frequency and Fermi velocity", "method": {"name": "r²SCAN+rVV10", "program": "The DFT code and BoltzTraP2 26.3.1", "known_error": "In our tests on 28 metals, its plasma frequencies missed the measured ones by 13% in the median and were mostly too high, most of all in the magnets Fe and FeSn, at 1.7 and 2.6 times the measured."}, "notes": ["BoltzTraP2 interpolated the bands from 438 irreducible k-points. The sums over the Fermi surface are at 300 K, without spin–orbit coupling. The plasma frequency is Drude's, unscreened. All electrons are taken to have one mean free path λ, which isn't calculated. Correlations that make electrons heavier are left out."], "structure": {"cell": {"a": 4.386, "c": 23.987}, "sites": [["Sr", "3a", 0, 0, 0], ["Sr", "3a", 0, 0, 0.1687], ["Pt", "3a", 0, 0, 0.4176], ["Ga", "3a", 0, 0, 0.751]], "relaxed_in": "r²SCAN+rVV10", "starting_structure": "a calculated one from the Alexandria database"}, "values": {"plasma_frequency_eV": 4.15, "rms_fermi_velocity_1e5_m_per_s": 5.12, "resistivity_times_mean_free_path_1e-16_ohm_m2": 15.7, "lowest_plasma_frequency_eV": 3.54, "highest_plasma_frequency_eV": 4.43, "resistivity_times_mean_free_path_along_best_axis_1e-16_ohm_m2": 14.4, "resistivity_times_mean_free_path_along_worst_axis_1e-16_ohm_m2": 19.1}, "ground_state": {"method": "r²SCAN+rVV10", "program": "dft", "energy_above_hull_meV_per_atom": 22, "magnetic_order": "none"}, "notes_on_the_results": {"notes": ["The plasma frequency is 4.43 eV in the ab plane and 3.54 along c, with a root mean square of 4.15. On their own k-mesh, these sums have 0.84 states per eV and atom at the Fermi level.", "The resistivity times λ is 14.4 × 10⁻¹⁶ Ω m² in the ab plane and 19.1 along c, with a harmonic mean of 15.7."]}, "run_times": {"this_property": ["r²SCAN+rVV10 single point with band energies, 2 runs (4 atoms, 392 k-points): 14 s (bands at 66 k-points) and 21 s (bands at 169 k-points) on 4 vCPUs (AMD EPYC).", "r²SCAN+rVV10 single point with band energies, 3 runs (4 atoms, 392 k-points): from 8 s to 13 s (both of those: bands at 320 k-points) on 16 vCPUs (AMD EPYC), summing to 29 s.", "BoltzTraP2, band interpolation and Boltzmann transport, 3 runs (4 atoms, 3 bands): from 6 s (66 irreducible k-points) to 6 s (438 irreducible k-points) on 4 vCPUs (AMD EPYC), summing to 18 s.", "Together these used 11 vCPU-minutes."]}}